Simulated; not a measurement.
{"formula": "CuVF6", "space_group": "I4/mmm", "property": "magnetic ground state among collinear orders", "method": {"name": "r²SCAN", "program": "dft", "known_error": "On insulators without a U in our tests, it told rightly whether a magnet has a net moment or is an antiferromagnet in 124 of 135, missed measured ordered moments by 0.4 μB on average, and gave an order to 9 of 22 that really have none. Its competing phases and elements may have used any of our builds. Put on one zero, their energies agreed within 0.13 meV per atom in nine of ten, but about one magnetic run in fifty ended in another state."}, "notes": ["The moments are spins alone, and a site's is that within a sphere whose radius is about 0.4 of its atom's shortest bond.", "A label such as F2 counts that element's sites, in the structure's order."], "caution": "Some of these results are doubtful; see the notes after them.", "structure": {"cell": {"a": 5.342, "c": 8.092}, "sites": [["Cu", "2a", 0, 0, 0], ["V", "2b", 0, 0, 0.5], ["F", "4e", 0, 0, 0.2805], ["F", "8h", 0.2509, 0.2509, 0]], "relaxed_in": "r²SCAN", "starting_structure": "a calculated one from the Open Quantum Materials Database"}, "values": {"magnetic_order": "antiferromagnetic", "kind_of_order_is_decided_in_this_method": true, "net_moment_μB_per_formula_unit": 0.0, "site_moments_μB": {"Cu": [0.8, -0.8], "V": [0.79, -0.79], "F2": [0.06, -0.06], "F1": [0.03, -0.03]}, "list_of_orders": [{"order": "the ground state's order (spins opposed in 1/3 of the Cu–V pairs at 3.85 Å and 2/3 of the Cu–Cu pairs at 5.45 Å)", "energy_meV_per_magnetic_atom": -63}, {"order": "spins opposed in 1/3 of the Cu–V pairs at 3.85 Å and half of the Cu–Cu pairs at 5.45 Å (0.6 μB on V)", "energy_meV_per_magnetic_atom": -62}, {"order": "spins opposed in 1/6 of the Cu–V pairs at 3.85 Å and 1/3 of the Cu–Cu pairs at 5.45 Å (0.6 μB on V)", "energy_meV_per_magnetic_atom": -61}, {"order": "Cu opposed to V (spins opposed in all of the Cu–V pairs at 3.85 Å and none of the Cu–Cu pairs at 5.45 Å) (0.5 μB on Cu and 0.5 μB on V)", "energy_meV_per_magnetic_atom": 0}]}, "ground_state": {"method": "r²SCAN", "program": "dft", "energy_above_hull_meV_per_atom": 33}, "notes_on_the_results": {"notes": ["By their coarse meshes of k-points, the list's energies can be several meV off.", "The crystal's relaxation began in space group Fm-3m with 8 atoms in the primitive cell, and didn't keep that symmetry.", "The crystal lies 33 meV per atom above another structure of this formula, one from OQMD in space group P-1.", "Spins are parallel out to 3.78 Å, and opposed in all of the Cu–V pairs at 4.05 Å and in none of the Cu–Cu pairs at 5.34 Å. The spins form alternating (001) layers, 4.0 Å apart. In the usual cubic axes of the undistorted crystal, they are (100) layers. The pairs that F bridges at over 140° are Cu–F–V at 3.78 Å (180°), all parallel; and Cu–F–V at 4.05 Å (180°), all opposed.", "This is the lowest state found from 17 collinear starts. The list's distances and energies, per Cu or V atom, are from rougher runs with fewer k-points, on the structure to which parallel spins first relaxed. With the two compared states relaxed and with the full k-points, this state lies 8.2 meV per Cu or V atom below the state that parallel spins led to. Some spins of a parallel start turned over by themselves, so there is no relaxed parallel state to compare with. The list leaves out further states, from −53 up.", "The state that parallel spins led to gains 212 meV per Cu or V atom on leaving the crystal's symmetry, under which the electrons share a degenerate level's orbitals equally. That comes from filling some of those orbitals rather than others, together with the distortion, and mostly from the filling if the atoms hardly move. The comparison of the orders allows for it.", "Without a U, the gap in r²SCAN of a compound with moments on an open d shell can be several times too narrow."]}}